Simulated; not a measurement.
{"material": "ScZn₁₂ on GaN(10-10)", "family": "contacts to nitride semiconductors", "design": {"semiconductor": "GaN", "face": "(10-10)", "contact": "ScZn12"}, "name": "ScZn₁₂ on GaN(10-10)", "semiconductor": "GaN", "semiconductor_face": "(10-10)", "contact": "ScZn12", "contact_structure": "relaxed from COD 1527690", "contact_space_group": "I4/mmm", "spin": "none, so any magnetic order is left out", "terminating_element": null, "segregated_element": null, "method": "Periodic cells of alternating semiconductor and contact, each with two interfaces and its own orientation of the contact, which takes the strain. The learned potential PET-MAD chose each cell's endings and arrangement. Our DFT code then relaxed all but the semiconductor's middle in r²SCAN (PAW, 480 eV). A barrier joins r²SCAN's Fermi level to the bulk's HSE06 band edges through the electrostatic potential in that middle, with spin–orbit coupling in the valence edge. It and the interface energy are means of the cell's two interfaces. The interface energy is against the bulk semiconductor and the strained contact, whose strain energy is the learned potential's, at the chemical potentials given, which are in the middle of any range that is left free, and against the pure element for any added atoms. That with no reservoir has each cell at the potentials that favour it least, of those that the two crystals allow. A relaxation has settled once its forces are under 0.12 eV/Å and the next step promises under 0.03 eV, or once they are under 0.35 eV/Å and two steps have gained under 0.03 eV.", "check_against_measurements": {"summary": "This method failed its comparison with measurements on such contacts. Against published electron barriers of 13 contacts on GaN and AlN, it was 1.16 eV off (root mean square), though studies of n-type and p-type layers differ by more than that among themselves. Within one study, the difference between two contacts was 1.00 eV off, which is worse than the 0.42 eV of predicting none. AlGaN₂, BN, most compounds and interface energies are unchecked. That comparison came before the search was made to favour stoichiometric faces, and a rerun of most of its cases was still worse than predicting none. The calculated gaps of GaN and AlN are 3.15 and 5.61 eV, against a measured 3.43 (Liu et al., MRS Proceedings) and 6.02 (Physical Review B 82, 075208, 2010). So these values are this method's, and aren't known to be a real contact's.", "properties": {}}, "notes": ["with one cell, the barrier is that of the arrangement found, and another search could give a different one", "every interface is clean and at 0 K; the search lets the outer 3 to 4 Å of each crystal mix, which for a reactive metal can take up most or all of the contact, as that may be only 11 Å thick", "the search is short and can miss the lowest arrangement, and the barriers have no image lowering or band bending", "the k-mesh is shifted to leave out the zone's centre, so states at a band's very edge aren't sampled; a negative barrier means that the Fermi level lies in the band, and its size is rough", "VASP supplied the band edges' small steps from the k-mesh to the true extrema, and the spin–orbit shift", "in choosing the cells, any more or less N than a stoichiometric face has was priced at whichever end of the semiconductor's range of chemical potentials favours it least"], "electron_barrier_eV": 1.11, "hole_barrier_eV": 2.04, "hse06_band_gap_eV": 3.15, "interface_energy_J_per_m2": 0.98, "interface_energy_with_no_reservoir_J_per_m2": 1.39, "values_are": "means over the cells", "cells_without_a_result": 0, "barrier_standard_error_eV": 0.27, "barrier_standard_error_is": "from the 0.27 eV by which such a contact's cells usually scatter", "chemical_potentials_against_the_elements_eV": {"Ga": -0.65, "N": -0.65, "Sc": -1.1, "Zn": -0.09}, "cells": [{"contact_face": "(110)", "contact_strains_percent": [4.1, 2.1], "area_angstrom2": 66.2, "formula": "Ga68N68Sc7Zn47", "electron_barrier_eV": 1.11, "hole_barrier_eV": 2.04, "interface_energy_J_per_m2": 0.98, "rough_electron_barriers_at_the_semiconductors_upper_and_lower_faces_from_the_field_in_its_middle_eV": [1.17, 1.06], "k_mesh": [6, 2, 1], "largest_force_eV_per_angstrom": 0.056, "relaxation_settled": true, "thickest_mixed_layer_angstrom": 0.0, "contact_atoms": 54, "contact_atoms_over_3.6_angstrom_from_the_semiconductors": 34, "structure_from_the_learned_potential": {"lattice_angstrom": [[0.0, 5.194, 0.0], [-12.754, 0.0, 0.0], [-3.403, 0.007, 36.685]], "species": ["Zn", "Zn", "Zn", "Zn", "Zn", "Zn", "Zn", "Zn", "Zn", "Zn", "Zn", "Zn", "Zn", "Zn", "Sc", "Sc", "Zn", "Sc", "Ga", "Ga", "Ga", "Ga", "N", "N", "N", "N", "N", "Ga", "N", "N", "N", "Ga", "Ga", "Ga", "Ga", "N", "N", "Ga", "N", "N", "Ga", "Ga", "N", "Ga", "Ga", "Ga", "Ga", "N", "N", "N", "N", "N", "N", "N", "Ga", "Ga", "Ga", "Ga", "Ga", "N", "Ga", "N", "Ga", "N", "Ga", "N", "Ga", "N", "Ga", "N", "Ga", "N", "Ga", "N", "Ga", "N", "Ga", "N", "Ga", "N", "Ga", "N", "Ga", "N", "Ga", "N", "Ga", "N", "Ga", "N", "Ga", "N", "Ga", "N", "Ga", "N", "Ga", "N", "Ga", "N", "Ga", "N", "Ga", "N", "Ga", "N", "Ga", "N", "Ga", "N", "Ga", "N", "Ga", "N", "Ga", "N", "Ga", "N", "Ga", "N", "Ga", "N", "Ga", "Ga", "Ga", "Ga", "N", "N", "N", "N", "N", "Ga", "Ga", "N", "N", "Ga", "N", "Ga", "Ga", "N", "N", "Ga", "Ga", "N", "N", "Ga", "N", "N", "N", "Ga", "Ga", "Ga", "N", "Ga", "Sc", "Sc", "Zn", "Zn", "Zn", "Zn", "Zn", "Zn", "Zn", "Zn", "Zn", "Zn", "Zn", "Zn", "Zn", "Zn", "Zn", "Zn", "Zn", "Zn", "Zn", "Zn", "Sc", "Sc", "Zn", "Zn", "Zn", "Zn", "Zn", "Zn", "Zn", "Zn", "Zn", "Zn", "Zn", "Zn"], "cartesian_positions_angstrom": [[-9.403, 1.84, -16.582], [-2.939, 4.325, -16.363], [-9.466, 4.549, -16.42], [-3.15, 1.791, -16.173], [-0.951, 0.535, -15.498], [-5.235, 4.977, -15.542], [-7.365, 3.585, -15.54], [-11.637, 4.269, -15.178], [-11.588, 1.739, -15.095], [-7.587, 0.999, -15.13], [-5.455, 2.187, -14.8], [-1.072, 3.114, -14.537], [-9.494, 2.888, -14.159], [-3.473, 3.269, -14.004], [-3.111, 0.639, -13.204], [-9.629, 0.269, -13.074], [-0.015, 5.184, -12.927], [-6.332, 4.961, -12.892], [-7.781, 2.563, -12.007], [-11.377, 2.629, -11.984], [-1.283, 2.656, -11.971], [-5.095, 2.556, -11.969], [-1.571, 0.72, -11.919], [-4.752, 0.647, -11.93], [-7.962, 0.594, -11.931], [-11.191, 0.675, -11.903], [-1.585, 3.271, -10.143], [-1.589, 5.227, -10.121], [-4.793, 3.226, -10.14], [-11.153, 3.247, -10.124], [-7.986, 3.208, -10.126], [-4.76, 5.187, -10.102], [-11.169, 5.204, -10.09], [-7.985, 5.169, -10.086], [-3.183, 2.592, -9.234], [-3.183, 0.64, -9.19], [-6.374, 0.619, -9.192], [-9.571, 2.58, -9.204], [-9.568, 0.628, -9.179], [-0.004, 0.652, -9.174], [-12.75, 2.604, -9.177], [-6.388, 2.577, -9.179], [-3.187, 3.233, -7.385], [-3.185, 5.191, -7.351], [-6.375, 5.185, -7.344], [-0.003, 5.198, -7.338], [-9.568, 5.184, -7.34], [-9.568, 3.228, -7.362], [-6.378, 3.228, -7.356], [-0.002, 3.242, -7.351], [-4.781, 0.634, -6.438], [-7.97, 0.633, -6.435], [-11.16, 0.638, -6.431], [-1.598, 0.64, -6.432], [-4.775, 2.592, -6.442], [-1.601, 2.597, -6.438], [-11.158, 2.595, -6.432], [-7.974, 2.59, -6.434], [-4.782, -0.0, -4.596], [-4.782, 3.236, -4.607], [-1.595, 0.001, -4.593], [-1.596, 3.238, -4.604], [-11.159, 0.001, -4.592], [-11.16, 3.238, -4.6], [-7.97, -0.001, -4.593], [-7.972, 3.236, -4.602], [-6.377, 2.599, -3.682], [-6.377, 0.642, -3.682], [-3.188, 2.599, -3.682], [-3.188, 0.642, -3.682], [0.0, 2.599, -3.682], [0.0, 0.642, -3.682], [-9.565, 2.599, -3.682], [-9.565, 0.642, -3.682], [-3.188, 0.002, -1.841], [-3.188, 3.239, -1.841], [0.0, 0.002, -1.841], [0.0, 3.239, -1.841], [-9.565, 0.002, -1.841], [-9.565, 3.239, -1.841], [-6.377, 0.002, -1.841], [-6.377, 3.239, -1.841], [-4.783, 2.599, -0.92], [-4.783, 0.642, -0.92], [-1.594, 2.599, -0.92], [-1.594, 0.642, -0.92], [-11.16, 2.599, -0.92], [-11.16, 0.642, -0.92], [-7.971, 2.599, -0.92], [-7.971, 0.642, -0.92], [-1.594, 0.002, 0.92], [-1.594, 3.239, 0.92], [-11.16, 0.002, 0.92], [-11.16, 3.239, 0.92], [-7.971, 0.002, 0.92], [-7.971, 3.239, 0.92], [-4.783, 0.002, 0.92], [-4.783, 3.239, 0.92], [-3.188, 2.599, 1.841], [-3.188, 0.642, 1.841], [0.0, 2.599, 1.841], [0.0, 0.642, 1.841], [-9.565, 2.599, 1.841], [-9.565, 0.642, 1.841], [-6.377, 2.599, 1.841], [-6.377, 0.642, 1.841], [0.0, 0.002, 3.682], [0.0, 3.239, 3.682], [-9.565, 0.002, 3.682], [-9.565, 3.239, 3.682], [-6.377, 0.002, 3.682], [-6.377, 3.239, 3.682], [-3.188, 0.002, 3.682], [-3.188, 3.239, 3.682], [-1.593, 2.601, 4.603], [-1.594, 0.641, 4.618], [-11.156, 2.6, 4.604], [-11.158, 0.639, 4.619], [-7.978, 2.601, 4.591], [-7.981, 0.646, 4.587], [-4.778, 2.601, 4.584], [-4.776, 0.649, 4.576], [-4.755, 5.2, 6.388], [-8.016, 5.2, 6.407], [-1.584, 5.201, 6.46], [-11.152, 5.199, 6.464], [-4.764, 3.248, 6.426], [-7.998, 3.245, 6.437], [-11.15, 3.239, 6.452], [-1.589, 3.24, 6.458], [-6.379, 0.664, 7.217], [-6.379, 2.607, 7.295], [-12.74, 2.595, 7.353], [-3.197, 0.646, 7.371], [-12.746, 0.639, 7.402], [-3.186, 2.605, 7.366], [-9.565, 0.635, 7.421], [-9.57, 2.597, 7.393], [-6.384, 5.189, 8.968], [-6.379, 3.265, 9.118], [-12.724, 3.241, 9.197], [-3.261, 5.225, 9.213], [-12.724, 5.199, 9.244], [-3.187, 3.263, 9.24], [-9.579, 3.239, 9.267], [-9.524, 5.207, 9.3], [-4.891, 0.668, 10.066], [-7.851, 0.653, 10.081], [-1.635, 0.661, 10.101], [-7.949, 2.642, 10.14], [-4.808, 2.666, 10.148], [-1.575, 2.636, 10.129], [-11.142, 0.622, 10.22], [-11.164, 2.568, 10.202], [-6.36, 0.574, 11.561], [-1.76, 0.301, 12.089], [-11.153, 5.1, 12.118], [-0.182, 3.083, 12.261], [-7.999, 3.214, 12.57], [-4.852, 3.265, 12.616], [-10.528, 2.582, 13.077], [-2.44, 2.768, 13.478], [-8.744, 0.515, 13.375], [-4.254, 0.672, 13.613], [-6.517, 4.483, 14.27], [-6.472, 1.916, 14.324], [-0.112, 4.461, 14.298], [-0.138, 1.715, 14.329], [-4.327, 3.287, 15.209], [-10.68, 0.52, 15.011], [-8.738, 3.056, 15.064], [-2.278, 0.507, 15.159], [-1.401, 3.156, 16.07], [-7.807, 0.578, 16.059], [-11.42, 3.104, 15.819], [-5.229, 0.563, 16.134], [-0.109, 0.566, 17.201], [-6.481, 3.145, 17.326], [-9.686, 1.825, 17.243], [-3.307, 4.479, 17.27], [-3.329, 1.886, 17.254], [-9.622, 4.402, 17.119], [-11.603, 3.185, 18.368], [-5.147, 0.637, 18.638], [-1.54, 3.182, 18.621], [-7.853, 0.551, 18.64], [-2.305, 0.555, 19.291], [-8.694, 3.122, 19.313], [-10.665, 0.38, 19.135], [-4.178, 3.171, 19.471]]}, "structure_relaxed_in_r2scan": {"lattice_angstrom": [[0.0, 5.194, 0.0], [-12.754, 0.0, 0.0], [-3.428, 0.068, 36.665]], "species": ["Zn", "Zn", "Zn", "Zn", "Zn", "Zn", "Zn", "Zn", "Zn", "Zn", "Zn", "Zn", "Zn", "Zn", "Sc", "Sc", "Zn", "Sc", "Ga", "Ga", "Ga", "Ga", "N", "N", "N", "N", "N", "Ga", "N", "N", "N", "Ga", "Ga", "Ga", "Ga", "N", "N", "Ga", "N", "N", "Ga", "Ga", "N", "Ga", "Ga", "Ga", "Ga", "N", "N", "N", "N", "N", "N", "N", "Ga", "Ga", "Ga", "Ga", "Ga", "N", "Ga", "N", "Ga", "N", "Ga", "N", "Ga", "N", "Ga", "N", "Ga", "N", "Ga", "N", "Ga", "N", "Ga", "N", "Ga", "N", "Ga", "N", "Ga", "N", "Ga", "N", "Ga", "N", "Ga", "N", "Ga", "N", "Ga", "N", "Ga", "N", "Ga", "N", "Ga", "N", "Ga", "N", "Ga", "N", "Ga", "N", "Ga", "N", "Ga", "N", "Ga", "N", "Ga", "N", "Ga", "N", "Ga", "N", "Ga", "N", "Ga", "N", "Ga", "Ga", "Ga", "Ga", "N", "N", "N", "N", "N", "Ga", "Ga", "N", "N", "Ga", "N", "Ga", "Ga", "N", "N", "Ga", "Ga", "N", "N", "Ga", "N", "N", "N", "Ga", "Ga", "Ga", "N", "Ga", "Sc", "Sc", "Zn", "Zn", "Zn", "Zn", "Zn", "Zn", "Zn", "Zn", "Zn", "Zn", "Zn", "Zn", "Zn", "Zn", "Zn", "Zn", "Zn", "Zn", "Zn", "Zn", "Sc", "Sc", "Zn", "Zn", "Zn", "Zn", "Zn", "Zn", "Zn", "Zn", "Zn", "Zn", "Zn", "Zn"], "cartesian_positions_angstrom": [[-9.381, 1.787, -16.514], [-2.901, 4.326, -16.272], [-9.452, 4.493, -16.374], [-3.109, 1.803, -16.14], [-0.94, 0.551, -15.436], [-5.226, 4.902, -15.515], [-7.333, 3.479, -15.596], [-11.642, 4.315, -15.148], [-11.598, 1.809, -15.168], [-7.522, 0.926, -15.159], [-5.412, 2.12, -14.792], [-1.081, 3.127, -14.514], [-9.521, 2.971, -14.146], [-3.498, 3.277, -13.941], [-3.096, 0.64, -13.192], [-9.652, 0.366, -13.113], [-0.014, 5.181, -12.93], [-6.332, 4.959, -12.878], [-7.785, 2.574, -12.0], [-11.397, 2.631, -11.967], [-1.318, 2.658, -11.974], [-5.061, 2.552, -11.968], [-1.558, 0.718, -11.895], [-4.752, 0.633, -11.918], [-7.974, 0.612, -11.943], [-11.195, 0.681, -11.888], [-1.59, 3.272, -10.136], [-1.588, 5.227, -10.11], [-4.793, 3.23, -10.131], [-11.158, 3.26, -10.113], [-7.986, 3.224, -10.125], [-4.761, 5.188, -10.096], [-11.17, 5.212, -10.084], [-7.988, 5.182, -10.098], [-3.186, 2.596, -9.234], [-3.184, 0.646, -9.183], [-6.378, 0.632, -9.193], [-9.57, 2.591, -9.208], [-9.567, 0.64, -9.179], [-0.004, 0.661, -9.162], [-12.756, 2.611, -9.181], [-6.389, 2.588, -9.187], [-3.188, 3.238, -7.381], [-3.186, 5.194, -7.35], [-6.378, 5.192, -7.351], [-0.003, 5.203, -7.337], [-9.567, 5.191, -7.344], [-9.568, 3.236, -7.361], [-6.379, 3.236, -7.357], [-0.003, 3.248, -7.35], [-4.783, 0.64, -6.439], [-7.971, 0.639, -6.435], [-11.158, 0.644, -6.43], [-1.599, 0.645, -6.429], [-4.778, 2.596, -6.445], [-1.602, 2.6, -6.44], [-11.159, 2.599, -6.435], [-7.975, 2.595, -6.437], [-4.783, 0.001, -4.598], [-4.782, 3.238, -4.606], [-1.595, 0.002, -4.593], [-1.596, 3.24, -4.602], [-11.159, 0.002, -4.593], [-11.16, 3.24, -4.599], [-7.971, 0.001, -4.596], [-7.971, 3.239, -4.601], [-6.377, 2.599, -3.682], [-6.377, 0.642, -3.682], [-3.188, 2.599, -3.682], [-3.188, 0.642, -3.682], [0.0, 2.599, -3.682], [0.0, 0.642, -3.682], [-9.565, 2.599, -3.682], [-9.565, 0.642, -3.682], [-3.188, 0.002, -1.841], [-3.188, 3.239, -1.841], [0.0, 0.002, -1.841], [0.0, 3.239, -1.841], [-9.565, 0.002, -1.841], [-9.565, 3.239, -1.841], [-6.377, 0.002, -1.841], [-6.377, 3.239, -1.841], [-4.783, 2.599, -0.92], [-4.783, 0.642, -0.92], [-1.594, 2.599, -0.92], [-1.594, 0.642, -0.92], [-11.16, 2.599, -0.92], [-11.16, 0.642, -0.92], [-7.971, 2.599, -0.92], [-7.971, 0.642, -0.92], [-1.594, 0.002, 0.92], [-1.594, 3.239, 0.92], [-11.16, 0.002, 0.92], [-11.16, 3.239, 0.92], [-7.971, 0.002, 0.92], [-7.971, 3.239, 0.92], [-4.783, 0.002, 0.92], [-4.783, 3.239, 0.92], [-3.188, 2.599, 1.841], [-3.188, 0.642, 1.841], [0.0, 2.599, 1.841], [0.0, 0.642, 1.841], [-9.565, 2.599, 1.841], [-9.565, 0.642, 1.841], [-6.377, 2.599, 1.841], [-6.377, 0.642, 1.841], [0.0, 0.002, 3.682], [0.0, 3.239, 3.682], [-9.565, 0.002, 3.682], [-9.565, 3.239, 3.682], [-6.377, 0.002, 3.682], [-6.377, 3.239, 3.682], [-3.188, 0.002, 3.682], [-3.188, 3.239, 3.682], [-1.595, 2.599, 4.605], [-1.594, 0.641, 4.612], [-11.156, 2.597, 4.605], [-11.158, 0.639, 4.615], [-7.979, 2.599, 4.596], [-7.981, 0.645, 4.583], [-4.777, 2.6, 4.589], [-4.776, 0.648, 4.573], [-4.755, 5.196, 6.392], [-8.017, 5.194, 6.409], [-1.587, 5.197, 6.46], [-11.154, 5.193, 6.465], [-4.765, 3.245, 6.428], [-7.997, 3.24, 6.437], [-11.148, 3.236, 6.446], [-1.594, 3.239, 6.451], [-6.38, 0.659, 7.209], [-6.379, 2.599, 7.305], [-12.743, 2.594, 7.35], [-3.195, 0.647, 7.365], [-12.748, 0.64, 7.386], [-3.186, 2.602, 7.376], [-9.567, 0.633, 7.41], [-9.572, 2.592, 7.399], [-6.385, 5.177, 8.968], [-6.38, 3.254, 9.121], [-12.725, 3.245, 9.173], [-3.259, 5.228, 9.22], [-12.73, 5.2, 9.238], [-3.184, 3.266, 9.238], [-9.581, 3.238, 9.264], [-9.53, 5.203, 9.299], [-4.893, 0.675, 10.036], [-7.857, 0.643, 10.06], [-1.631, 0.667, 10.108], [-7.958, 2.63, 10.144], [-4.803, 2.662, 10.15], [-1.565, 2.649, 10.146], [-11.146, 0.625, 10.207], [-11.171, 2.577, 10.21], [-6.366, 0.635, 11.546], [-1.742, 0.274, 12.091], [-11.222, 5.197, 12.134], [-0.159, 3.088, 12.227], [-7.981, 3.158, 12.565], [-4.853, 3.247, 12.602], [-10.528, 2.645, 13.104], [-2.459, 2.784, 13.511], [-8.768, 0.496, 13.36], [-4.245, 0.656, 13.592], [-6.522, 4.487, 14.23], [-6.47, 1.923, 14.31], [-0.091, 4.449, 14.293], [-0.125, 1.72, 14.291], [-4.379, 3.253, 15.238], [-10.681, 0.515, 15.068], [-8.696, 3.071, 15.089], [-2.258, 0.514, 15.144], [-1.399, 3.151, 16.057], [-7.808, 0.566, 16.052], [-11.386, 3.087, 15.791], [-5.229, 0.568, 16.118], [-0.162, 0.572, 17.184], [-6.475, 3.141, 17.416], [-9.675, 1.814, 17.235], [-3.284, 4.491, 17.235], [-3.327, 1.898, 17.25], [-9.602, 4.376, 17.156], [-11.634, 3.18, 18.358], [-5.118, 0.638, 18.667], [-1.538, 3.181, 18.638], [-7.844, 0.538, 18.668], [-2.318, 0.551, 19.29], [-8.683, 3.094, 19.322], [-10.704, 0.377, 19.11], [-4.147, 3.229, 19.487]]}}], "notes_on_the_results": {"notes": ["the search could add or remove atoms at the chemical potentials given, as if from a reservoir, and the interface energy includes what that gained; had the two crystals been their only source, with pure elements left over, the same cells would give 1.39 J/m², or less if those elements reacted in turn"]}, "run_times": ["structure search with the learned potential PET-MAD (190 atoms): 805 s on 16 vCPUs (AMD EPYC).", "r²SCAN relaxation in our DFT code (190 atoms): 669 s on 16 vCPUs (Intel Xeon).", "r²SCAN single point in our DFT code (190 atoms): 1,484 s on 16 vCPUs (Intel Xeon)."]}